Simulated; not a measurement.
{"formula": "La8PtP3Te4", "space_group": "R-3m", "property": "magnetic ground state among collinear orders", "method": {"name": "r²SCAN+rVV10", "program": "dft", "known_error": "On metals with no moment on V to Ni or in an f shell in our tests, it told rightly whether a magnet has a net moment or is an antiferromagnet in 4 of 7, gave moments to 7 of 18 that have no magnetic order, and made weak magnets' moments several times too large. Its competing phases and elements may have used any of our builds. Put on one zero, their energies agreed within 0.13 meV per atom in nine of ten, but about one magnetic run in fifty ended in another state."}, "notes": ["The moments are spins alone, and a site's is that within a sphere whose radius is about 0.4 of its atom's shortest bond.", "A label such as La2 counts that element's sites, in the structure's order.", "The values with spin–orbit coupling rest on a further run, with no atom moved and the spins started along c. All the others leave it out."], "caution": "Some of these results are doubtful; see the notes after them.", "structure": {"cell": {"a": 8.764, "c": 22.146}, "sites": [["La", "6c", 0, 0, 0.2607], ["La", "18h", 0.1675, 0.8325, 0.594], ["Pt", "3a", 0, 0, 0], ["P", "9e", 0.5, 0, 0], ["Te", "3b", 0, 0, 0.5], ["Te", "9d", 0.5, 0, 0.5]], "relaxed_in": "r²SCAN+rVV10", "starting_structure": "a calculated one from the Alexandria database"}, "values": {"magnetic_order": "ferromagnetic", "kind_of_order_is_decided_in_this_method": false, "net_moment_μB_per_formula_unit": 1.82, "magnetisation_T": 0.043, "site_moments_μB": {"La2": 0.09}, "spin_polarisation_at_fermi_level_percent": -26, "with_spin_orbit": {"net_spin_moment_μB_per_formula_unit": 1.78}, "without_it_on_the_same_k_points": {"net_spin_moment_μB_per_formula_unit": 1.85}, "list_of_orders": [{"order": "parallel spins", "energy_meV_per_magnetic_atom": 0}, {"order": "no moments", "energy_meV_per_magnetic_atom": 10.9}]}, "ground_state": {"method": "r²SCAN+rVV10", "program": "dft", "energy_above_hull_meV_per_atom": 32}, "notes_on_the_results": {"notes": ["By their coarse meshes of k-points, the list's energies can be several meV off.", "The polarisation is averaged over about 0.1 eV, and is negative since it favours the minority spin.", "The magnetic order is undecided, since a rougher run with opposed spins, which are slight within the atomic spheres, ended near or below parallel spins and wasn't followed up. The values are for the lowest of the other states. The pairs that Te bridges at over 140° are La–Te–La at 6.54 Å (180°) and 6.57 Å (180°). DFT often gives a metal weak moments that the real one lacks, so this one's may not be real.", "No state is clearly lower than this one, of those found from seven collinear starts. The list's distances and energies, per magnetic atom, are from rougher runs with fewer k-points, on the structure relaxed from parallel spins. With the two compared states relaxed and with the full k-points, the best other state lies 8.8 meV per magnetic atom higher. One rougher run, whose opposed spins are slight within the atomic spheres, ended 2.4 meV per magnetic atom above parallel spins, and isn't counted among the other states. So parallel spins may lead by less or not at all. The atoms that count as magnetic here are 3/4 of the La."]}}